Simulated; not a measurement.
{"step": "MoOI4* → MoOI3* + I*", "face": "Mo₃Si(110)", "about": "Part of a network of reactions for the thermal atomic layer deposition of Mo3Si on itself. The slab was cut from the crystal at rev-vdW-DF2's lattice (a = 4.891 Å), and is 6.7 Å thick, with its lowest 44% of atoms held and Si outermost. In rev-vdW-DF2 it had the lowest surface energy of 15 endings of 5 low-index faces that aren't polar, each in its smallest cell, at chemical potentials midway between those of the film's equilibria with its two neighbouring solids. In rev-vdW-DF2's tests of this slab with Cl, CO and an adatom, a finer k-mesh than the energies' moved an energy of adsorption by up to 0.008 eV (0.5%), a wider cell (where the site was the same) by 0.005 eV (0.3%), and more held layers by 0.05 eV (3.1%), where the percentages are of those energies' mean size.", "method": "Plane-wave PAW DFT in our DFT code. rev-vdW-DF2 made the structures and vibrations, from starts that learned potentials proposed, and r²SCAN+rVV10, optB88-vdW and RPBE are single points on those structures. optB88-vdW is close kin to rev-vdW-DF2, so their agreement shows little, and RPBE has no dispersion, so it binds large fragments too weakly. A star marks what is adsorbed. Each fragment is alone in its cell on a clean face, where a film that grows is crowded and rough. Energies are electronic, with no zero-point energy unless they say so. The slab is Mo48Si24, with its lowest 32 atoms held, in a cell of 1.35 nm² by 25 Å, with a dipole correction. Its k-mesh is 2×2 shifted for structures and 3×3 shifted for energies, which are extrapolated from a Gaussian smearing of 0.2 eV. Each energy had a search for lower electronic states. rev-vdW-DF2's also tested for a magnet, and the other methods have spin only where it found one. Wavenumbers are with the slab held still, so by the reduced mass the stretch of a bond to one of its atoms is too low, by up to about half where that atom is much the lighter. Reactants and products are each at their lowest found, and apart, from runs that aren't among those timed here. Free molecules and solids were relaxed in rev-vdW-DF2 too, in cells and meshes of their own, and each method has one cutoff for them and the slab. Atoms count as bonded within 1.22 times the sum of their covalent radii plus 0.1 Å, and hollows of different stacking aren't told apart.", "search": "The learned potential PET-MAD began 18 scans and 40 guesses with the bonds half made, and refined the lowest, which it also tried at 24 other places. Another learned potential climbed from 32 copies of the lowest tops. DFT tried 3 of the lowest paths, and a lower one may exist. Moves between sites and conformers are taken to be faster than the step. One calculator jumped between all these structures, which is the likely cause of any warning on its trajectory's energy.", "known_errors": ["Against 15 barriers of small molecules on Ru, Rh, Ir and NiAl, derived from measurements (three are those of functionals that match molecular beams, one of them RPBE), the mean absolute error was 0.41 eV (46% of the mean size) in rev-vdW-DF2, 0.50 (55%) in r²SCAN+rVV10, 0.35 (39%) in optB88-vdW and 0.16 (18%) in RPBE. On average rev-vdW-DF2 put the 7 from the gas 0.56 eV (77%) too low, the 5 splittings on the surface 0.29 eV (31%) too low and the 3 recombinations 0.28 eV (22%) too high. In rev-vdW-DF2, 29 differences between them of over 0.2 eV (0.87 on average) were 58% off, and 86% had the right sign. So rev-vdW-DF2 missed our pass mark (0.2 eV and 25%, with differences under 50% off and 85% right in sign). RPBE met it. Trends between faces are barely tested. No measured case had a halogen, a precursor or a large ligand, or was on Mo or a silicide.", "In all 26 whole reactions that were checked against tabulated enthalpies (of metal halides, carbonyls and RuO₄), all four methods put the way from the gaseous precursor to the film too far uphill, by a mean 1.6 to 1.9 eV a molecule (47% to 57% of the mean size). Their spread doesn't show this error, and how it's shared among the steps is unknown.", "A random 162 steps were searched again on PET-MAD alone, about three times as hard and from another seed. In rev-vdW-DF2 its top was over 0.1 eV lower (about 14% of a typical barrier) in 24, and that much higher in 11. Only 10 of the lower ones were converged saddles that lead to the products, and those were at most 0.5 eV lower.", "As a test of the program alone, VASP made r²SCAN+rVV10 single points on the same structures for 1099 steps of smaller fragments without spin. Its barriers differed from our DFT code's by a mean 0.004 eV (0.6% of their mean size), and by at most 0.03."], "outcome": "The top is a saddle that was converged on DFT's forces, with a negative curvature along its mode. DFT relaxations from its two sides gave the structures before and after it. Those could stop at 0.05 eV/Å, so either may be a shelf and no true minimum.", "top_above_the_reactants_eV": {"rev-vdW-DF2": 0.12, "r²SCAN+rVV10": 0.23, "optB88-vdW": 0.11, "RPBE": 0.13, "range": "0.12 eV, 81% of their mean size (0.12 eV without RPBE)"}, "top_above_the_free_molecule_eV": {"rev-vdW-DF2": -4.16, "r²SCAN+rVV10": -4.39, "optB88-vdW": -4.14, "RPBE": -2.08, "range": "2.31 eV, 63% of their mean size (0.25 eV without RPBE)", "signs": "agree"}, "reaction_energy_eV": {"rev-vdW-DF2": -1.14, "r²SCAN+rVV10": -1.06, "optB88-vdW": -1.08, "RPBE": -0.79, "range": "0.35 eV, 34% of their mean size (0.08 eV without RPBE)", "signs": "agree"}, "rates": {"about": "By transition-state theory, at kT/h over the highest in free energy of the top and the two sides, with no tunnelling, diffusion or count of equivalent paths. Where two fragments meet, a constant is per site, and is to be multiplied by both coverages. The adsorbate's atoms vibrate harmonically on a rigid slab, with imaginary modes and those under 50 cm⁻¹ raised to that, which understates the entropy of what is loosely bound.", "°C": [200, 300, 400], "forward": {"rev-vdW-DF2_zero_point_change_to_the_top_eV": 0.0, "rev-vdW-DF2_prefactor_over_the_top_at_300_°C_per_s": "2.0e+12", "log10_rate_constant_per_s": {"rev-vdW-DF2": [11.0, 11.2, 11.4], "r²SCAN+rVV10": [9.9, 10.3, 10.6], "optB88-vdW": [11.2, 11.4, 11.5], "RPBE": [11.0, 11.2, 11.4], "range": [1.3, 1.1, 0.9], "range_without_RPBE": [1.3, 1.1, 0.9]}}, "backward": {"rev-vdW-DF2_zero_point_change_to_the_top_eV": -0.01, "rev-vdW-DF2_prefactor_over_the_top_at_300_°C_per_s": "9.4e+11", "log10_rate_constant_per_s": {"rev-vdW-DF2": [-1.5, 0.9, 2.5], "r²SCAN+rVV10": [-1.7, 0.7, 2.4], "optB88-vdW": [-0.6, 1.6, 3.2], "RPBE": [2.3, 4.0, 5.2], "range": [4.0, 3.3, 2.8], "range_without_RPBE": [1.1, 0.9, 0.8]}}, "from_the_gas": {"about": "Of an ideal gas that is trapped at every collision, and then either leaves or takes this step, on 15 sites a nm².", "collisions_per_site_and_s_at_10_Pa": [3200.0, 2900.0, 2700.0], "log10_chance_per_collision": {"rev-vdW-DF2": [0.0, 0.0, 0.0], "r²SCAN+rVV10": [0.0, 0.0, 0.0], "optB88-vdW": [0.0, 0.0, 0.0], "RPBE": [0.0, 0.0, 0.0], "range": [0.0, 0.0, 0.0], "range_without_RPBE": [0.0, 0.0, 0.0]}}}, "in_rev-vdW-DF2": {"apart": {"MoOI4*": "Mo to 2 Mo and 1 Si; I to 1 Mo; I to 1 Si; I to 1 Mo and 1 Si; O to 1 Mo and 1 Si", "MoOI3*": "Mo to 4 Mo and 2 Si; I to 1 Mo and 1 Si; I to 1 Mo (×2); O to 2 Mo and 1 Si", "I*": "I to 1 Mo and 1 Si"}, "along_the_path": {"before": {"eV_against_the_top_on_the_structures_mesh": -0.13, "parting_Mo1–I4_Å": 2.92, "bonded": "Mo to 2 Mo and 1 Si; I to 1 Mo; I to 1 Si; I to 1 Mo and 1 Si; O to 1 Mo and 1 Si"}, "top": {"eV_against_the_top_on_the_structures_mesh": 0.0, "parting_Mo1–I4_Å": 3.49, "bonded": "Mo to 2 Mo and 1 Si; I to 1 Mo (×2); I to 1 Si; O to 1 Mo and 1 Si"}, "after": {"eV_against_the_top_on_the_structures_mesh": -0.59, "parting_Mo1–I4_Å": 4.63, "bonded": "Mo to 3 Mo and 1 Si; I to 1 Mo (×2); I to 1 Mo and 1 Si; O to 1 Mo and 1 Si"}}, "at_the_top": {"bonds_to_the_slab_Å": {"Mo1–Si(s)": [2.51], "Mo1–Mo(s)": [2.54, 3.22], "I3–Mo(s)": [2.9], "I4–Si(s)": [2.56], "I5–Mo(s)": [2.81], "O6–Si(s)": [1.71], "O6–Mo(s)": [2.12]}, "own_bonds_Å": {"Mo1–I2": 2.75, "Mo1–I3": 2.76, "Mo1–I5": 2.81, "Mo1–O6": 2.16}, "bader_charge_e": -1.77, "bader_charges_e": {"Mo1": 0.91, "I2": -0.38, "I3": -0.32, "I4": -0.38, "I5": -0.24, "O6": -1.35}, "work_function_eV": {"clean": 4.7, "with_it": 5.31}, "d_band_centre_of_the_bonded_atoms_when_clean_eV": -0.28, "largest_move_of_a_slab_atom_Å": 0.18, "wavenumbers_cm-1": "45i 26 31 41 48 64 76 82 101 109 120 120 155 187 213 285 402 554", "structure_Å": "Mo1 0.00 0.00 1.74; I2 0.88 0.38 4.32; I3 -2.68 -0.18 2.36; I4 -0.89 3.28 2.53; I5 1.19 -2.49 2.25; O6 2.02 0.42 1.11; Mo(s) -2.32 0.40 -0.46; Mo(s) 0.76 0.67 -0.59; Si(s) -0.81 -1.60 -0.02; Si(s) -0.80 2.63 0.06; Mo(s) 1.58 -2.53 -0.53; Si(s) 3.21 -0.22 0.06"}}, "notes": ["No barrier was sought between the gas and its adsorbed state."], "run_times": ["a search for a fragment's poses with the learned potential PET-MAD (78 atoms): 837 s on 16 vCPUs (Intel Xeon).", "a search for a step's saddles with the learned potential PET-MAD (78 atoms): 837 s on 16 vCPUs (AMD EPYC).", "rev-vdW-DF2 search for a saddle and its ends in our DFT code, with the learned potential PET-MAD choosing the steps, 2 runs (78 atoms): 373 to 2,057 s each on 16 vCPUs (AMD EPYC).", "rev-vdW-DF2 relaxation of a slab in our DFT code (72 atoms): 31 s on 16 vCPUs (AMD EPYC).", "rev-vdW-DF2 single point on a slab in our DFT code, with a search for lower electronic states, 3 runs (72 to 78 atoms): 15 to 482 s each on 16 vCPUs (AMD EPYC, Intel Xeon).", "r²SCAN+rVV10 single point on a slab in our DFT code, with a search for lower electronic states, 2 runs (72 to 78 atoms): 108 to 164 s each on 16 vCPUs (AMD EPYC).", "optB88-vdW single point on a slab in our DFT code, with a search for lower electronic states, 2 runs (72 to 78 atoms): 43 to 151 s each on 16 vCPUs (AMD EPYC, Intel Xeon).", "RPBE single point on a slab in our DFT code, with a search for lower electronic states, 2 runs (72 to 78 atoms): 35 to 41 s each on 16 vCPUs (AMD EPYC).", "searches for saddles and their ends with a learned potential, and not DFT (78 atoms): 13 s on one shared H100.", "rev-vdW-DF2 force constants of an adsorbate by finite differences in our DFT code (78 atoms): 768 s on 16 vCPUs (Intel Xeon)."]}